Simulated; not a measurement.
{"formula": "Ag5Au2Al", "space_group": "Pbam", "property": "Mössbauer parameters", "of": {"nucleus": "197Au"}, "method": {"name": "r²SCAN", "program": "dft", "known_error": "Those of linear gold(I) were 11 to 38% too small, and those of square-planar gold(III) up to 1.9 mm/s off, most of all where the measured one is near zero."}, "notes": ["Spin–orbit coupling is left out, which can move the gradients at and beside Au. In our tests it moved some heavy elements' by next to nothing, and Bi's in Bi₂Se₃ by over half."], "structure": {"cell": {"a": 5.823, "b": 11.634, "c": 4.017}, "sites": [["Ag", "2a", 0, 0, 0], ["Ag", "4g", 0.0335, 0.2533, 0], ["Ag", "4h", 0.2192, 0.8694, 0.5], ["Au", "4h", 0.2143, 0.6136, 0.5], ["Al", "2c", 0, 0.5, 0]], "relaxed_in": "r²SCAN", "starting_structure": "a calculated one from the Alexandria database"}, "values": {"sites": {"Au": {"isomer_shift_mm_per_s": null, "quadrupole_splitting_mm_per_s": -0.68, "Vzz_1e21_V_per_m2": -6.38, "asymmetry": 0.13, "Vzz_axis": "at 90° to its shortest bond (to Al)"}}}, "ground_state": {"method": "r²SCAN", "program": "dft", "energy_above_hull_meV_per_atom": 32, "magnetic_order": "none"}, "notes_on_the_results": {"notes": ["The parameters are for atoms at rest. Velocities are for the γ ray of 77.3 keV. The splitting has the sign of eQVzz, for the ground level's tabulated quadrupole moment Q of +547 mb (Stone, IAEA, INDC(NDS)-0833, 2021).", "At Au the isomer shift comes out as +2.13 mm/s.", "At Au, a coarser mesh of k-points changes the quadrupole splitting by 0.04 mm/s.", "By Löwdin's projections in the DFT code, Au's d orbitals hold 9.73 electrons, and dxy + dx²−y² − (dxz + dyz)/2 − dz² is −0.04, with z along the axis of Vzz. These counts move charge from anions to cations, so they compare only between sites with like neighbours, and to about 0.03 electron. A positive imbalance makes Vzz more positive, but uneven p orbitals, which aren't counted, often outweigh it.", "The isomer shift is against a source in Pt, from the density at the nucleus by a straight line that is fitted to the measured shifts of 12 sites. It misses those by nearly a fifth of their range, so the shift isn't given as a value."]}, "run_times": {"this_property": ["r²SCAN single point with electric field gradients (16 atoms, 704 k-points): 2.2 min on 4 vCPUs (Intel Xeon).", "r²SCAN single point with electric field gradients on a coarser k-mesh as a check (16 atoms, 324 k-points): 1.7 min on 4 vCPUs (Intel Xeon).", "r²SCAN single point (16 atoms, 324 k-points): 19 s on 16 vCPUs (AMD EPYC).", "Together these used 21 vCPU-minutes."]}}